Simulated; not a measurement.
{"formula": "Co2Te5", "space_group": "C2/c", "property": "electric field gradients and quadrupole couplings", "method": {"name": "r²SCAN", "program": "dft", "known_error": "In our tests on 74 crystals, none a known magnet or with a U, 83 quadrupole couplings lay typically 10% from the measured ones, but small ones can be far off, and in four salts with nearly degenerate d orbitals Fe's Mössbauer splittings were mostly 1.6 to 3 times too large."}, "notes": ["The gradients are for atoms at rest. Vzz is the tensor's principal value of largest size. A coupling is the size of eQVzz/h, for the isotope's tabulated quadrupole moment Q (Stone, IAEA, INDC(NDS)-0833, 2021). A site's number counts its element's sites in the structure's order.", "Spin–orbit coupling is left out, which can move the gradients at and beside Te. In our tests it moved some heavy elements' by next to nothing, and Bi's in Bi₂Se₃ by over half.", "The gradients are those of the magnetic state, whose order, uneven filling of the orbitals or slight distortion can give a site a gradient or an asymmetry that the structure's symmetry forbids. Where it makes a site's atoms differ, the largest is given. An NQR line leaves out the hyperfine field of that order, which would split it.", "The remaining notes are on the crystal's structure and ground state.", "r²SCAN can give a metal moments that are too large, or that the real one lacks, and can choose the wrong order."], "caution": "Some of these results are doubtful; see the notes after them.", "structure": {"cell": {"a": 16.125, "b": 6.357, "c": 6.425, "beta": 97.85}, "sites": [["Co", "8f", 0.152, 0.2512, 0.2898], ["Te", "4e", 0, 0.421, 0.25], ["Te", "8f", 0.1052, 0.1033, 0.9194], ["Te", "8f", 0.1956, 0.3807, 0.6659]], "relaxed_in": "r²SCAN", "starting_structure": "a calculated one from the Alexandria database"}, "values": {"sites": {"Co": {"Vzz_1e21_V_per_m2": -1.48, "asymmetry": 0.64, "Vzz_axis": "at 86° to its shortest bond (to Te)", "isotope": "59Co", "quadrupole_coupling_size_MHz": 15.0, "highest_NQR_line_MHz": 3.07}, "Te1": {"Vzz_1e21_V_per_m2": 25.6, "asymmetry": 0.81}, "Te2": {"Vzz_1e21_V_per_m2": 38.1, "asymmetry": 0.88}, "Te3": {"Vzz_1e21_V_per_m2": 30.6, "asymmetry": 0.36}}}, "ground_state": {"method": "r²SCAN", "program": "dft", "energy_above_hull_meV_per_atom": 53, "magnetic_order": "ferromagnetic"}, "notes_on_the_results": {"notes": ["By Löwdin's projections, Co's d orbitals hold 7.98 electrons, and dxy + dx²−y² − (dxz + dyz)/2 − dz² is −0.02, with z along the axis of Vzz. These counts move charge from anions to cations, so they compare only between sites with like neighbours, and to about 0.03 electron. A positive imbalance makes Vzz more positive, but uneven p orbitals, which aren't counted, often outweigh it.", "At Te1, Te2 and Te3, a coarser mesh of k-points may change the gradient by up to a quarter, or by 0.04 × 10²¹ V/m² where it is small.", "Where the asymmetry is near 1, Vzz's sign and axis say little."]}, "run_times": {"this_property": ["r²SCAN single point with electric field gradients, 2 runs (14 atoms, spin-polarised): 35 s (288 k-points) and 1.8 min (576 k-points) on 16 vCPUs (AMD EPYC).", "r²SCAN single point (14 atoms, 288 k-points, spin-polarised): 78 s on 16 vCPUs (AMD EPYC).", "Together these used 59 vCPU-minutes."]}}